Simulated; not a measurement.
{"title": "A matched pair for the selective deposition of Mo: MoOCl₄, with no inhibitor, on Cu(100) and on SiO₂", "precursor": "MoOCl₄ [tetrachlorooxomolybdenum]", "co-reactant": "H₂ [hydrogen]", "series": ["Selective deposition: MoOCl₄ [tetrachlorooxomolybdenum], with no inhibitor, on two surfaces. The first is each member in turn, and the second is amorphous SiO₂ with 4.1 OH per nm²", "Selective deposition: each precursor, with no inhibitor, on two surfaces. The first is bare Cu(100), and the second is amorphous SiO₂ with 4.1 OH per nm²"], "method": "Plane-wave PAW DFT, on periodic slabs. Learned potentials quenched any glass and proposed the poses and paths, and r²SCAN+rVV10 refined the lowest, so it gives the structures, bond lengths and charges. The other functionals' energies are single points on those structures, with hybrids only where the slab has a gap. A lower pose or path may exist, and only a few sorts of first reaction were searched.", "known_errors": "Such calculations failed our test of whether they predict a measured selectivity. A kinetic rule, which we fixed beforehand, turned their energies into a call of growth on one surface, on the other, or with no selectivity. It was right for 22 of 50 published cases (44%), where always saying “no selectivity” is right for 25. Of the 25 selective cases it got 6 and had 3 backwards, and it called 9 of the other 25 selective. Where all the functionals agreed it was right for 19 of 38. On 24 further cases it got 11, as does that same guess. This tests the slabs, the energies and that rule together, and says nothing of any one energy's accuracy. The simpler comparisons of rates that are given here weren't tested themselves, and neither they nor the methods' agreement should be read as a forecast of whether or where a film grows. Each surface is one small, ideal patch, which is taken to stay as it is. A rate is that of the most reactive site that was found, however scarce, so a face with few such sites can seem as reactive as one with many. Steps, grain boundaries, dirt, later reactions, the precursor's decomposition in the gas and the growth of nuclei are left out, so a ratio of first steps' rates isn't a film's selectivity. This method's transition states missed our check against measurements: r²SCAN+rVV10 put 18 of 19, mostly of small molecules on silicon and metals, lower against the gas than experiments do, and was off by 0.38 eV on average (76% of their mean size, or 3.7 decades in a rate at 250 °C), and rev-vdW-DF2 by 0.30 eV (59%). A second check judged r²SCAN+rVV10's mean errors by pass marks that we fixed beforehand. Its measurements are mostly of small molecules, and its desorptions mostly of weakly bound ones, near 200 K. The 55 free-energy barriers to desorption from metals were 22% off, mostly too high, which passes, but is no better than guessing one value for all (rev-vdW-DF2 was 30% off, mostly too low, and misses). Without Au and Ag r²SCAN+rVV10's error is 32%, which would miss. The 31 on bare oxides and graphite were 18% off, which passes (rev-vdW-DF2 was 29% off, and misses). The 20 prefactors of desorption were 1.5 decades off, mostly too high, which only just passes, but is no better than guessing one value for all. The 16 free-energy barriers to a first reaction on metals were 26% off, mostly too low, which misses (rev-vdW-DF2 was 26% off, mostly too low, and misses). The 14 free-energy barriers to a layer's decomposition on metals were 51% off, mostly too high, which misses, and is no better than guessing one value for all (rev-vdW-DF2 was 50% off, and misses). The worst was four times too high, in a perfect layer that left its fragments no free site, and 3 more layers gave no value. The 10 chances that a precursor reacts at a collision were 4.2 decades off, too high in 8, which misses, and is no better than guessing one value for all (rev-vdW-DF2 was 4.0 decades off, too high in 8, and misses). About half of those references are our estimates from the dose that saturates a face, whereas the calculation is for its best site. The 12 chances that H₂ or CH₄ reacts at a collision with a metal were 1.6 decades off, too high in 12, which passes (rev-vdW-DF2 was 1.0 decades off, too high in 10, and passes). The 43 full layers' densities were 27% off, which misses. On metals the outcome was right for 42 of 43 molecules that react on heating, and 18 of 27 that leave whole, which misses. Another 5 of its slowest cases hadn't ended. No rate was checked for a precursor of Mo, Ru or Hf, on a native oxide, or for any precursor on a layer. The SiO₂ slab isn't in its lowest form. The values here count from the slab as it was prepared, unless they say otherwise.", "definitions": "Energies are electronic ones, in eV, with no zero-point term. A binding energy, a top and a reaction energy count from the surface and the molecule apart, and are negative where they lie lower. A reaction's top is its highest saddle, or what stands in for one, and its products may lie higher still. Its barrier is that top above the whole molecule's bound state, as it's given. No barrier was searched between that state and the gas or a path's start, so the desorption barrier is taken as the binding's size. A reaction's values are those of the site where its path was followed, and its product may lie lower at another. A table of the fastest reaction's rates takes each method's own fastest at each temperature. A star marks what is bound to the surface, and ·H a molecule or ligand that has taken up a hydrogen.", "rates": {"about": "Rates are by transition-state theory, from each named method's energies on r²SCAN+rVV10's structures, with a value for each temperature. The spread is the range of the methods' logarithms. rev-vdW-DF2 and optB88-vdW are close kin, so their agreement shows little. Gases are ideal, with their translation, rigid rotation, symmetry number and spin. Calculated vibrations are r²SCAN+rVV10's harmonic ones, of the whole molecule and of the surface's light atoms that it engages. A small imaginary one counts as real, and any under 50 cm⁻¹ is raised to that. Estimated vibrations come from a rule of ours, which turns a gas's rigid motions into soft vibrations and is fitted to calculated ones, so their prefactors are only typical ones. On 919 calculated states, most of them outside that fit, it misses the free energy's thermal part by 12% on average (about 13-fold in a rate at 280 °C), and by far more with bulky ligands, so it's shifted to match a like calculated state where there is one. Where H₂ meets a precursor's fragment, the estimate for a top or an added product is instead the median of the like calculated ones, which misses those by 7% on average. Every site is taken to cover 0.2 nm², to match the calculated one, to ignore its neighbours and to trap each molecule that strikes it while it's empty. Desorption follows from that by detailed balance. “At once” marks a constant over kT/h, about 10¹³ s⁻¹, where this theory fails and no spread is given. A reaction's rate is how fast an unreacted site is converted for good, if that were its only reaction. A product can fall back until its by-product leaves, or until a further step uses it up, which is assumed to take a second. Only the time that a site spends unreacted is counted, so a rate can exceed that step's. A reaction with no barrier, whose product lies below the bound molecule, is taken straight from the gas, with no wait as that molecule, so its rate is an upper limit. An H atom that splits off an arriving molecule on a metal is assumed not to return. The rate includes the wait for a molecule, so it can't exceed the collisions, and methods that all reach that limit may still differ on the barrier. Tunnelling, other conformers and a weakly bound molecule's free gliding are left out, so the spread isn't the whole error. These are single steps on an ideal face, and not rates of growth.", "celsius": [250, 400, 550], "pressures_Pa": {"precursor": 10, "co-reactant": 100}}, "surfaces": {"Cu(100)": {"is": "bare Cu(100)", "work_function_eV": {"r²SCAN+rVV10": 4.66}}, "SiO₂": {"is": "amorphous SiO₂ with 4.1 OH per nm²", "note": "This is one patch of 1.5 nm² of one glass, whose sites differ from each other and from other patches'. It has strained small rings, and hollows about 5 Å deep.", "slab's_band_edges_from_the_vacuum_eV": {"r²SCAN+rVV10": {"highest_filled": -8.15, "lowest_empty": -1.93}, "HSE06-D3(BJ)": {"highest_filled": -9.09, "lowest_empty": -1.75}}}}, "precursor_on_the_clean_surfaces": {"Cu(100)": {"cell": "1.01 nm², 64 atoms before the gas, 4×4 k-points and 540 eV", "doubts": ["Some of these results are doubtful; see the notes after them."], "whole_molecule": {"held_by": "4 bonds between its Cl and the face's Cu", "shortest_distances_Å": {"its Cl to the face's Cu": 2.29}, "its_most_stretched_bond": "Mo–Cl, by 6%", "bader_charge_of_the_bound_molecule_e": -1.01, "binding_energy_eV": {"r²SCAN+rVV10": -3.66, "rev-vdW-DF2": -2.81, "optB88-vdW": -2.9, "spread": "0.85 eV (23%)"}, "vibrations": "calculated", "desorption": {"log10_prefactor_per_second_at_400_C": 17.1, "log10_rate_constant_per_second": {"r²SCAN+rVV10": [-16.8, -9.2, -4.4], "rev-vdW-DF2": [-8.6, -2.8, 0.8], "optB88-vdW": [-9.5, -3.5, 0.2], "spread": [8.2, 6.4, 5.2]}}}, "fastest_reaction_by_r²SCAN+rVV10_at_400_C": {"equation": "MoOCl₄ → MoOCl₃* + Cl*", "doubts": ["Some of these results are doubtful; see the notes after them."], "sort": "scission of its Mo–Cl bond", "bader_charge_of_the_gas's_atoms_at_its_end_e": -1.26, "reaction_energy_eV": {"r²SCAN+rVV10": -3.82, "rev-vdW-DF2": -2.78, "optB88-vdW": -2.83, "spread": "1.04 eV (27%)"}, "vibrations": "calculated", "notes_on_the_results": {"doubts": ["No barrier was found on the path to its product, so its rate is an upper limit."]}}, "log10_rate_of_the_fastest_reaction_per_site_per_second": {"r²SCAN+rVV10": [4.2, 4.1, 4.1], "rev-vdW-DF2": [4.2, 4.1, 3.8], "optB88-vdW": [4.2, 4.1, 3.9], "spread": [0.0, 0.0, 0.3]}, "notes_on_the_results": {"doubts": ["The single point of the bound molecule has a force of 0.10 eV/Å, where the run that made its structure had 0.02. That run had no spin, and the single point has moments."]}}, "SiO₂": {"cell": "1.45 nm², 101 atoms before the gas, 1×1 k-points and 540 eV", "whole_molecule": {"held_by": "1 bond between its Mo and the face's O and 1 hydrogen bond between its Cl and the face's H", "shortest_distances_Å": {"its Mo to the face's O": 2.42, "its Cl to the face's H": 2.36}, "its_most_stretched_bond": "Mo–Cl, by 4%", "bader_charge_of_the_bound_molecule_e": -0.02, "binding_energy_eV": {"r²SCAN+rVV10": -0.96, "rev-vdW-DF2": -0.78, "optB88-vdW": -0.95, "HSE06-D3(BJ)": -0.97, "ωB97M-V": -0.99, "spread": "0.21 eV (22%)"}, "vibrations": "calculated", "desorption": {"log10_prefactor_per_second_at_400_C": 17.2, "log10_rate_constant_per_second": {"r²SCAN+rVV10": [9.2, 11.0, 12.1], "rev-vdW-DF2": [10.9, 12.3, 13.2], "optB88-vdW": [9.3, 11.0, 12.1], "HSE06-D3(BJ)": [9.0, 10.9, 12.0], "ωB97M-V": [8.9, 10.7, 11.9], "spread": [2.0, 1.6, 1.3]}}}, "fastest_reaction_by_r²SCAN+rVV10_at_400_C": {"equation": "O–H* + MoOCl₄ → O–MoOCl₃* + HCl", "doubts": ["Some of these results are doubtful; see the notes after them."], "sort": "exchange of its Cl with the face's O–H", "lengths_at_its_top_Å": {"O–Mo, forming": 3.18}, "barrier_eV": {"r²SCAN+rVV10": 0.66, "rev-vdW-DF2": 0.58, "optB88-vdW": 0.61, "HSE06-D3(BJ)": 0.63, "ωB97M-V": 0.68, "spread": "0.10 eV (15%)"}, "top_eV": {"r²SCAN+rVV10": -0.3, "rev-vdW-DF2": -0.2, "optB88-vdW": -0.33, "HSE06-D3(BJ)": -0.34, "ωB97M-V": -0.31, "spread": "0.14 eV (47%)"}, "reaction_energy_with_the_by_product_in_the_gas_eV": {"r²SCAN+rVV10": 0.03, "rev-vdW-DF2": 0.08, "optB88-vdW": -0.03, "HSE06-D3(BJ)": -0.04, "ωB97M-V": -0.06, "spread": "0.14 eV"}, "the_same_with_the_product_settled_to_a_lower_form_which_the_rates_do_not_use_eV": {"r²SCAN+rVV10": -0.5, "rev-vdW-DF2": -0.35, "optB88-vdW": -0.5, "HSE06-D3(BJ)": -0.54, "ωB97M-V": -0.63, "spread": "0.28 eV (56%)"}, "desorption_barrier_of_the_by_product_eV": {"r²SCAN+rVV10": 0.5, "rev-vdW-DF2": 0.4, "optB88-vdW": 0.44, "HSE06-D3(BJ)": 0.42, "ωB97M-V": 0.36, "spread": "0.14 eV (28%)"}, "vibrations": "calculated", "log10_prefactor_per_second_at_400_C": 13.0, "notes_on_the_results": {"doubts": ["Its top is that of an earlier step, on the one way that DFT traced back from its path's start, and another way might be lower."]}}, "log10_rate_of_the_fastest_reaction_per_site_per_second": {"r²SCAN+rVV10": [1.4, 1.0, 0.8], "rev-vdW-DF2": [0.5, 0.3, 0.2], "optB88-vdW": [1.8, 1.3, 1.0], "HSE06-D3(BJ)": [1.9, 1.4, 1.1], "ωB97M-V": [1.6, 1.1, 0.9], "spread": [1.4, 1.1, 0.9]}, "other_reactions": [{"equation": "O–H* + MoOCl₄ → O–MoCl₄(OH)*", "doubts": ["Some of these results are doubtful; see the notes after them."], "r²SCAN+rVV10": {"top_eV": -0.11, "reaction_energy_eV": -0.13}, "notes_on_the_results": {"doubts": ["At 400 °C its product mostly falls back.", "Its product is only a shoulder just past the saddle, and no settled form of it was found."]}}]}}, "co_reactant_on_the_clean_surface": {"Cu(100)": {"cell": "1.01 nm², 64 atoms before the gas, 4×4 k-points and 510 eV", "whole_molecule": {"held_by": "no bond or hydrogen bond, going by distances", "shortest_distances_Å": {"its H to the face's Cu": 1.81}, "its_most_stretched_bond": "H–H, by 6%", "bader_charge_of_the_bound_molecule_e": -0.02, "binding_energy_eV": {"r²SCAN+rVV10": -0.08, "rev-vdW-DF2": 0.05, "optB88-vdW": 0.08, "spread": "0.16 eV"}, "vibrations": "calculated", "desorption": {"log10_rate_constant_per_second": {"r²SCAN+rVV10": ["at once", "at once", "at once"], "rev-vdW-DF2": ["at once", "at once", "at once"], "optB88-vdW": ["at once", "at once", "at once"]}}}, "fastest_reaction_by_r²SCAN+rVV10_at_400_C": {"equation": "H₂ → H* + H*", "doubts": ["Some of these results are doubtful; see the notes after them."], "sort": "scission of its H–H bond", "lengths_at_its_top_Å": {"H–H, parting": 1.08}, "bader_charge_of_the_gas's_atoms_at_its_end_e": -0.6, "barrier_eV": {"r²SCAN+rVV10": 0.32, "rev-vdW-DF2": 0.39, "optB88-vdW": 0.46, "spread": "0.14 eV (44%)"}, "top_eV": {"r²SCAN+rVV10": 0.23, "rev-vdW-DF2": 0.44, "optB88-vdW": 0.54, "spread": "0.31 eV (135%)"}, "reaction_energy_eV": {"r²SCAN+rVV10": -0.64, "rev-vdW-DF2": -0.31, "optB88-vdW": -0.18, "spread": "0.46 eV (72%)"}, "vibrations": "calculated", "log10_prefactor_per_second_at_400_C": 12.0, "notes_on_the_results": {"doubts": ["By r²SCAN+rVV10 at 400 °C its H could return within a second, so its rate holds only if that H is carried off."]}}, "log10_rate_of_the_fastest_reaction_per_site_per_second": {"r²SCAN+rVV10": [2.3, 2.7, 2.9], "rev-vdW-DF2": [0.2, 1.1, 1.7], "optB88-vdW": [-0.7, 0.4, 1.1], "spread": [3.0, 2.3, 1.8]}}}, "co_reactant_on_what_the_precursor_leaves_at_250_C": {"SiO₂": {"the_fragment": "It's the product of O–H* + MoOCl₄ → O–MoOCl₃* + HCl. The fragment is taken as given. By r²SCAN+rVV10 at 250 °C and 10 Pa it forms at 10^1.4 s⁻¹ for each site. That first reaction has doubts of its own. An atom that is called the face's may be the fragment's.", "cell": "1.45 nm², 105 atoms before the gas, 1×1 k-points and 540 eV", "whole_molecule": {"held_by": "no bond or hydrogen bond, going by distances", "shortest_distances_Å": {"its H to the face's Cl": 3.47}, "bader_charge_of_the_bound_molecule_e": 0.0, "binding_energy_eV": {"r²SCAN+rVV10": -0.02, "rev-vdW-DF2": -0.02, "optB88-vdW": -0.03, "HSE06-D3(BJ)": -0.04, "ωB97M-V": -0.03, "spread": "0.02 eV"}, "vibrations": "calculated", "desorption": {"log10_prefactor_per_second_at_400_C": 11.1, "log10_rate_constant_per_second": {"r²SCAN+rVV10": [12.0, 11.8, 11.6], "rev-vdW-DF2": [11.9, 11.8, 11.6], "optB88-vdW": [11.9, 11.7, 11.6], "HSE06-D3(BJ)": [11.8, 11.7, 11.5], "ωB97M-V": [11.9, 11.7, 11.6], "spread": [0.2, 0.1, 0.1]}}}, "fastest_reaction_by_r²SCAN+rVV10_at_400_C": {"equation": "MoOCl₃* + H₂ → MoHOCl₂* + HCl", "sort": "transfer of its hydrogen to the fragment's Cl", "lengths_at_its_top_Å": {"H–H, parting": 0.79, "H–Cl, forming": 2.05, "Mo–H, forming": 2.06}, "barrier_eV": {"r²SCAN+rVV10": 1.24, "rev-vdW-DF2": 1.26, "optB88-vdW": 1.28, "HSE06-D3(BJ)": 1.26, "ωB97M-V": 1.21, "spread": "0.07 eV (6%)"}, "top_eV": {"r²SCAN+rVV10": 1.21, "rev-vdW-DF2": 1.24, "optB88-vdW": 1.25, "HSE06-D3(BJ)": 1.22, "ωB97M-V": 1.18, "spread": "0.07 eV (6%)"}, "reaction_energy_with_the_by_product_in_the_gas_eV": {"r²SCAN+rVV10": 1.04, "rev-vdW-DF2": 1.02, "optB88-vdW": 1.09, "HSE06-D3(BJ)": 0.84, "ωB97M-V": 0.74, "spread": "0.35 eV (34%)"}, "desorption_barrier_of_the_by_product_eV": {"r²SCAN+rVV10": 0.39, "rev-vdW-DF2": 0.35, "optB88-vdW": 0.45, "HSE06-D3(BJ)": 0.42, "ωB97M-V": 0.39, "spread": "0.10 eV (26%)"}, "vibrations": "calculated", "log10_prefactor_per_second_at_400_C": 8.9}, "log10_rate_of_the_fastest_reaction_per_site_per_second": {"r²SCAN+rVV10": [-8.8, -6.0, -4.2], "rev-vdW-DF2": [-9.0, -6.2, -4.3], "optB88-vdW": [-9.1, -6.2, -4.4], "HSE06-D3(BJ)": [-8.8, -6.0, -4.2], "ωB97M-V": [-8.5, -5.8, -4.0], "spread": [0.6, 0.4, 0.4]}, "other_reactions": [{"equation": "MoOCl₃* + H₂ → MoHCl₃(OH)*", "r²SCAN+rVV10": {"top_eV": 2.19, "reaction_energy_eV": 1.09}, "notes_on_the_results": {"doubts": ["At 400 °C its product mostly falls back."]}}]}}, "comparison": {"about": "These are calculated steps on ideal slabs, and no forecast of whether or where a film grows, even where the methods agree. A rule that we built on such steps called 22 of 50 published cases of selective deposition rightly (44%), where always saying “no selectivity” gets 25. What follows comes from the same states as the rates above. The precursor's uptake is how often an empty site gains it for at least a second. Where the bound molecule stays that long, every collision is assumed to count, less any that a calculated saddle before that state turns back. Otherwise it's the collisions times the chance of its likeliest reaction that leaves its central atom there. It has a range where a product can fall back or carry that atom off, or where the whole molecule, if it ignored its neighbours, would fill most sites but leaves within a second, as the further step that uses that state up takes a second or no time. Where r²SCAN+rVV10 has a by-product leave within that second, its calculated exit is the further step, and gives no range.", "log10_of_the_precursor's_uptake_on_Cu(100)_over_that_on_SiO₂": {"r²SCAN+rVV10": [2.7, 3.1, 3.3], "rev-vdW-DF2": [3.6, 3.8, 3.6], "optB88-vdW": [2.4, 2.8, 2.9], "spread": [1.2, 1.0, 0.7]}, "at_400_C": "By r²SCAN+rVV10, on Cu(100) the precursor binds by 3.7 eV and stays, and is assumed to be taken up at every collision, which is an upper limit, as any barrier on its way in is left out. On SiO₂ the precursor is taken up by reacting (O–H* + MoOCl₄ → O–MoOCl₃* + HCl), at about 10^1 s⁻¹. On SiO₂ that reaction may have an easier way than the one that is given, so the rate may be too low. Its calculated uptake is at least tenfold faster on Cu(100) by all 3 methods. It's over 1 s⁻¹ on both by all 3 methods."}, "run_times": {"about": "Measured hours of all the calculations that this pair draws on, most of which other records share. A card is a GPU.", "programs": ["dft", "dft", "PET-MAD-S 1.6.0", "simple-dftd3 1.7"], "r²SCAN+rVV10": {"core_hours": 260.66}, "rev-vdW-DF2": {"core_hours": 24.6}, "optB88-vdW": {"core_hours": 18.38}, "HSE06-D3(BJ)": {"core_hours": 8.16, "card_hours": 0.06}, "ωB97M-V": {"core_hours": 15.48, "card_hours": 0.13}, "searches, and other runs": {"core_hours": 163.58, "card_hours": 0.09}}}